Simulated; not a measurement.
{"formula": "C8H16Mn3N6O16", "space_group": "P-1", "property": "magnetic ordering temperature, exchange couplings and magnons", "method": {"name": "r²SCAN+U+rVV10 (U = 1.7 eV on Mn) fit to collinear orders' energies, with a classical Monte Carlo", "program": "The DFT code and UppASD 6.0.2", "known_error": "On oxides and fluorides with a U it was mostly too low, and came within a quarter of the measured ordering temperature for 7 of 9 in our first test but only 1 of 11 in a second, where it gave 0.1 to 2 times the measured one, and it was far too high for a ferromagnetic iodide."}, "notes": ["These values belong to the calculated collinear order, which may well not be the real one, and another order would have others.", "The couplings are from the energies of collinear orders, with the relaxed crystal held. 16 runs were made, in cells of up to 98 atoms. The k-meshes have 12 to 24 points.", "The model leaves out anisotropy, which can hold a collinear order against a small gain.", "The Curie–Weiss temperature is much rougher than an ordering temperature, and can have the wrong sign where couplings compete.", "A coupling's neighbours are the number of such pairs that an atom of its first site has, on average.", "With the same couplings, quantum spins S would have mean-field and Curie–Weiss temperatures (S + 1)/S times as large as these classical ones.", "With a U the couplings and magnons may still be too strong. Classical spins order too low, which can hide that in the temperature.", "An element's sites are numbered as they come in the structure.", "The remaining notes are on the crystal's structure and ground state.", "In our tests on oxides of divalent Mn or Ni, the gap in r²SCAN with a U was mostly too narrow, by up to 1.8 eV.", "r²SCAN+U+rVV10 can choose the wrong magnetic order, or give one to a crystal that really has none."], "caution": "Some of these results are doubtful; see the notes after them.", "structure": {"cell": {"a": 7.115, "b": 7.213, "c": 9.628, "alpha": 80.69, "beta": 88.3, "gamma": 76.74}, "sites": [["Mn", "1a", 0, 0, 0], ["Mn", "2i", 0.2793, 0.64, 0.4083], ["C", "2i", 0.3151, 0.481, 0.7331], ["C", "2i", 0.3644, 0.9017, 0.8253], ["C", "2i", 0.4192, 0.8053, 0.9713], ["C", "2i", 0.4483, 0.3571, 0.8439], ["O", "2i", 0.0275, 0.2639, 0.5932], ["O", "2i", 0.0475, 0.2717, 0.0315], ["O", "2i", 0.1507, 0.5673, 0.7626], ["O", "2i", 0.1957, 0.0068, 0.8103], ["O", "2i", 0.2076, 0.3805, 0.3476], ["O", "2i", 0.3209, 0.9065, 0.4656], ["O", "2i", 0.3878, 0.4887, 0.6099], ["O", "2i", 0.4835, 0.8734, 0.727], ["N", "2i", 0.2882, 0.8323, 0.0735], ["N", "2i", 0.3724, 0.7281, 0.1916], ["N", "2i", 0.4129, 0.3129, 0.9813], ["H", "2i", 0.0339, 0.6496, 0.9062], ["H", "2i", 0.0978, 0.1581, 0.6636], ["H", "2i", 0.1065, 0.2709, 0.5087], ["H", "2i", 0.0808, 0.4058, 0.3014], ["H", "2i", 0.176, 0.3027, 0.0247], ["H", "2i", 0.3034, 0.2962, 0.2963], ["H", "2i", 0.3737, 0.8983, 0.56], ["H", "2i", 0.3986, 0.9716, 0.3979]], "relaxed_in": "r²SCAN+U+rVV10 (U = 1.7 eV on Mn)", "starting_structure": "a measured one from the Crystallography Open Database"}, "values": {"curie_temperature_K": null, "mean_field_temperature_K": null, "curie_weiss_temperature_K": -6.7, "model_keeps_the_order": false, "magnon_bandwidth_meV": null, "mean_spins_with_what_they_induce_μB": {"Mn1": 5.0, "Mn2": 5.0}, "chief_couplings": [{"pair": "Mn2–Mn2", "distance_Å": 3.65, "neighbours": 1, "spins": "opposed", "J_meV": -2.19}, {"pair": "Mn2–Mn2", "distance_Å": 6.24, "neighbours": 1, "spins": "opposed", "J_meV": -0.09}, {"pair": "Mn1–Mn2", "distance_Å": 4.58, "neighbours": 2, "spins": "half opposed", "J_meV": -0.13}, {"pair": "Mn1–Mn2", "distance_Å": 7.08, "neighbours": 2, "spins": "half opposed", "J_meV": -0.03}]}, "ground_state": {"method": "r²SCAN+U+rVV10", "program": "dft", "energy_above_hull_meV_per_atom": 115, "magnetic_order": "ferrimagnetic", "kind_of_order_is_decided_in_this_method": false}, "notes_on_the_results": {"notes": ["They are fitted to E = −Σ J e·e over pairs of unit vectors, so a positive J favours parallel spins. There are 7 couplings, out to 7.1 Å, which take in those of longer bonds. Of the couplings, 3 are too small to tell from none, and taken as none. The fit misses the energies by 0.02 meV per spin, where those energies span 1.7 meV per spin. One of the orders lies 0.09 meV per spin below the calculated order.", "All of one atom's couplings add up to: Mn1 0.00, Mn2 +2.28 meV. In such a sum each counts as positive where it favours this order. In the model, parallel spins lie 1.6 meV per spin above this order, with the structure held.", "Cooled in UppASD, the model ends in another collinear order, 0.10 meV per spin below this order. That gain is 12.0% of the cooled state's energy. In that state the Mn1–Mn2 pairs at 4.58 Å that are parallel in this order have a mean cosine of −1.00, and the Mn1–Mn2 pairs at 7.08 Å that are parallel in this order have a mean cosine of −1.00.", "In a classical Monte Carlo (UppASD) the cooled state orders at 0.96 K, against 8.9 K in mean field. Since that state isn't the collinear order that was calculated, neither of its temperatures is given as a value. In a ferrimagnet the Curie–Weiss temperature describes only the susceptibility far above the transition, and says little about the transition itself.", "The remaining notes are on the crystal's structure and ground state.", "The magnetic order is undecided, since the lowest states are too close to rank with confidence.", "The gap depends on the order: in r²SCAN+U+rVV10 and on the same k-points, another state, with opposed spins and no net moment, has a gap that is 0.09 eV wider."]}, "run_times": {"this_property": ["r²SCAN+U+rVV10 single point, 16 runs (spin-polarised): from 12 s (49 atoms, 24 k-points) to 29 s (98 atoms, 12 k-points) on 16 vCPUs (AMD EPYC), summing to 5.8 min.", "UppASD, classical Heisenberg Monte Carlo temperature scan with the model's ground state (3 spins and 6 couplings per cell, supercells of some thousands of spins): 20 s on 16 vCPUs (Intel Xeon).", "Together these used 97 vCPU-minutes."]}}